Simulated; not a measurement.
{"formula": "Y3Al2Sn4", "space_group": "C2/m", "property": "Bader charges", "method": {"name": "r²SCAN, with Bader's analysis of the density", "program": "our DFT code", "known_error": "In our tests on over 100 crystals, our DFT code's and VASP's mean charges of an element differed by 0.01 e in the median, and by about 0.3 e at most, in perchlorates, where our DFT code's match a calculation with all the electrons."}, "notes": ["A Bader charge is not an oxidation state: in a salt it's usually smaller, and in an alloy it also counts how the atoms share the space.", "Our own script averages the atoms' charges, and gives any maximum of the density on a bond between two like atoms of a non-metal or metalloid to those atoms.", "Electrons between the atoms, as in an electride, count as an atom's unless the density has a maximum there.", "The values leave out spin–orbit coupling."], "structure": {"cell": {"a": 15.922, "b": 4.502, "c": 6.961, "beta": 113.1}, "sites": [["Y", "2a", 0, 0, 0], ["Y", "4i", 0.13, 0, 0.6124], ["Al", "4i", 0.3303, 0, 0.0124], ["Sn", "4i", 0.2133, 0, 0.2441], ["Sn", "4i", 0.4896, 0, 0.6983]], "relaxed_in": "r²SCAN", "starting_structure": "a calculated one from the Alexandria database"}, "values": {"mean_charges_e": {"Y": 1.57, "Al": 0.62, "Sn": -1.49}, "mean_basin_volumes_Å3": {"Y": 17.4, "Al": 16.5, "Sn": 36.1}}, "ground_state": {"method": "r²SCAN", "program": "our DFT code", "energy_above_hull_meV_per_atom": 51, "magnetic_order": "none"}, "run_times": {"this_property": ["Our DFT code, r²SCAN single point with Bader charges (9 atoms, 432 k-points): 9 s on 16 vCPUs (AMD EPYC)."]}}